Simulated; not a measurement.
{"formula": "BaPdThSe3", "space_group": "Cmcm", "property": "electric field gradients and quadrupole couplings", "method": {"name": "r²SCAN+rVV10", "program": "dft", "known_error": "In our tests on 74 crystals, 83 quadrupole couplings of various elements lay typically 10% from the measured ones, and within 25% four times in five, though small ones can be far off."}, "notes": ["The gradients are for atoms at rest. Vzz is the tensor's principal value of largest size. A coupling is the size of eQVzz/h, for the isotope's tabulated quadrupole moment Q (Stone, IAEA, INDC(NDS)-0833, 2021). A site's number counts its element's sites in the structure's order.", "Spin–orbit coupling is left out, which can move the gradients at and beside Th. In our tests it moved some heavy elements' by next to nothing, and Bi's in Bi₂Se₃ by over half.", "We haven't compared a gradient at Th with measurement, so the known error doesn't cover it."], "caution": "The crystal's structure or ground state is in some doubt; see the notes after the results.", "structure": {"cell": {"a": 4.228, "b": 14.198, "c": 10.643}, "sites": [["Ba", "4c", 0, 0.2517, 0.25], ["Pd", "4c", 0, 0.5302, 0.25], ["Th", "4a", 0, 0, 0], ["Se", "4c", 0, 0.9212, 0.25], ["Se", "8f", 0, 0.36, 0.5559]], "relaxed_in": "r²SCAN+rVV10", "starting_structure": "a calculated one from the Alexandria database"}, "values": {"sites": {"Ba": {"Vzz_1e21_V_per_m2": 2.25, "asymmetry": 0.56, "Vzz_axis": "along c", "isotope": "137Ba", "quadrupole_coupling_size_MHz": 12.8, "highest_NQR_line_MHz": 6.74}, "Pd": {"Vzz_1e21_V_per_m2": null}, "Th": {"Vzz_1e21_V_per_m2": 12.7, "asymmetry": 0.38, "isotope": "229Th", "quadrupole_coupling_size_MHz": 957, "highest_NQR_line_MHz": 279}, "Se1": {"Vzz_1e21_V_per_m2": -9.37, "asymmetry": 0.62}, "Se2": {"Vzz_1e21_V_per_m2": 10.6, "asymmetry": 0.11}}}, "ground_state": {"method": "r²SCAN+rVV10", "program": "dft", "energy_above_hull_meV_per_atom": 1, "magnetic_order": "none"}, "notes_on_the_results": {"notes": ["In 10²¹ V/m², Vzz comes out as −1.37 (asymmetry 0.46) at Pd. That isn't given as a value, since it's what is left of large parts that cancel, on which our codes have disagreed.", "The remaining notes are on the crystal's structure and ground state.", "At its size, the gap in r²SCAN+rVV10 is typically 20 to 40% too narrow, by our tests, and can be under half the real one."]}, "run_times": {"this_property": ["r²SCAN+rVV10 single point with electric field gradients (12 atoms, 144 k-points): 29 s on 4 vCPUs (Intel Xeon)."]}}